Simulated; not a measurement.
{"formula": "YMg2Al", "space_group": "P4/mmm", "property": "orbital make-up of the electronic states", "method": {"name": "r²SCAN, with Löwdin's projections of the states", "program": "our DFT code", "known_error": "In our tests on 61 crystals, our DFT code and VASP agreed within 0.05 eV on a centre and 1 point on a share nine times in ten, but another choice of orbitals often changes a share by 10 to 60% of itself, and typically moves a centre by 0.1 eV, or by 0.3 for an early metal's d and 0.7 for a metal's p."}, "notes": ["Our DFT code projects the states on free atoms' orbitals, made orthogonal by Löwdin's method, and our own script averages over energy, so counts and shares are approximate.", "A shell's centre is the mean energy of the middle 80% of its filled states, over all its element's atoms, and its marks are the means around their 10% and 90% points. Its count includes its share of the bonds, so a formally empty shell has one too.", "Energies are from the Fermi level, and states are counted down to −17 eV. A shell may have gaps between its marks, so its centre is a mean and needn't be a level. Weight in a distant band can pull a mark far out, and the centre too.", "Densities of states are of both spins, and are converged to about 5%, except beside narrow peaks and in dips. Those at the Fermi level are averaged over about 0.1 eV, so beside a steep edge they take in its tail.", "The rest of the states lies in shells that aren't named, such as most elements' outer s, or in no orbital, as between the atoms. Most metals' empty p shells aren't projected on, so their neighbours' counts and shares take in part of that weight.", "The d shell of Y is wide enough to take in part of the neighbours' states, so its weight in the filled states and at the Fermi level can be too high."], "values": {"filled_shells": {"Y 4d": {"electrons_per_atom": 2.7, "centre_eV": -1.34, "lower_mark_eV": -3.9, "upper_mark_eV": -0.2}, "Al 3p": {"electrons_per_atom": 2.9, "centre_eV": -1.74, "lower_mark_eV": -4.1, "upper_mark_eV": -0.4}}, "states_at_the_fermi_level_per_eV_per_atom": 0.49, "mean_states_per_eV_per_atom_in_ranges_from_the_fermi_level": {"−1.5 to 0 eV": 0.66, "−0.3 to 0 eV": 0.56, "0 to 0.3 eV": 0.45, "0 to 1.5 eV": 0.38}, "shares_at_the_fermi_level_percent": {"Y 4d": 50, "Al 3p": 29, "the rest": 20}, "states_at_the_fermi_level_per_eV_per_atom_of_its_element": {"Y 4d": 0.99, "Al 3p": 0.58}}, "structure": {"cell": {"a": 4.399, "c": 4.737}, "sites": [["Y", "1a", 0, 0, 0], ["Mg", "2e", 0, 0.5, 0.5], ["Al", "1c", 0.5, 0.5, 0]], "relaxed_in": "r²SCAN", "starting_structure": "a calculated one from the Alexandria database"}, "ground_state": {"method": "r²SCAN", "program": "our DFT code", "energy_above_hull_meV_per_atom": 49, "magnetic_order": "none"}, "notes_on_the_results": {"notes": ["Within 1.5 eV of the Fermi level the density of states, per eV and atom and averaged over about 0.1 eV, is highest (0.92) at −0.75 eV. It stays above half of that from −1.68 to +0.08 eV, which reaches beyond those 1.5 eV. Within 1.5 eV of the Fermi level it is lowest (0.30) at +1.40 eV."]}, "run_times": {"this_property": ["Our DFT code, r²SCAN single point with density of states (4 atoms, 8×8×8 k-mesh, 3,150-point k-mesh for the density of states): 16 s on 4 vCPUs (AMD EPYC)."]}}